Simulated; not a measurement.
{"formula": "BaCu2Bi2", "space_group": "P4/nmm", "property": "electric field gradients and quadrupole couplings", "method": {"name": "r²SCAN+rVV10", "program": "dft", "known_error": "In our tests on 74 crystals, 83 quadrupole couplings of various elements lay typically 10% from the measured ones, and within 25% four times in five, though small ones can be far off."}, "notes": ["The gradients are for atoms at rest. Vzz is the tensor's principal value of largest size. A coupling is the size of eQVzz/h, for the isotope's tabulated quadrupole moment Q (Stone, IAEA, INDC(NDS)-0833, 2021, and for Bi arXiv:2503.19488). A site's number counts its element's sites in the structure's order. The gradients are calculated with harder PAW data than usual, which can change the gradients at elements other than Bi by about a tenth.", "Spin–orbit coupling is left out, which can move the gradients at and beside Bi. In our tests it moved some heavy elements' by next to nothing, and Bi's in Bi₂Se₃ by over half.", "At Ba, Cu1 and Cu2, a coarser mesh of k-points may change the gradient by up to a quarter, or by 0.04 × 10²¹ V/m² where it is small."], "caution": "Some of these results are doubtful; see the notes after them.", "structure": {"origin_choice": 2, "cell": {"a": 4.81, "c": 10.871}, "sites": [["Ba", "2c", 0.25, 0.25, 0.2371], ["Cu", "2a", 0.75, 0.25, 0], ["Cu", "2c", 0.25, 0.25, 0.6288], ["Bi", "2b", 0.75, 0.25, 0.5], ["Bi", "2c", 0.25, 0.25, 0.8753]], "relaxed_in": "r²SCAN+rVV10", "starting_structure": "a calculated one from the Open Quantum Materials Database"}, "values": {"sites": {"Ba": {"Vzz_1e21_V_per_m2": 2.06, "asymmetry": 0.0, "isotope": "137Ba", "quadrupole_coupling_size_MHz": 11.8, "highest_NQR_line_MHz": 5.88}, "Cu1": {"Vzz_1e21_V_per_m2": 0.02}, "Cu2": {"Vzz_1e21_V_per_m2": -1.48, "asymmetry": 0.0, "isotope": "63Cu", "quadrupole_coupling_size_MHz": 7.85, "highest_NQR_line_MHz": 3.93}, "Bi1": {"Vzz_1e21_V_per_m2": -62.7, "asymmetry": 0.0, "Vzz_axis": "along c", "isotope": "209Bi", "quadrupole_coupling_size_MHz": 640, "highest_NQR_line_MHz": 107}, "Bi2": {"Vzz_1e21_V_per_m2": 4.06, "asymmetry": 0.0, "Vzz_axis": "along c (towards a neighbouring Cu)", "isotope": "209Bi", "quadrupole_coupling_size_MHz": 41.5, "highest_NQR_line_MHz": 6.91}}}, "ground_state": {"method": "r²SCAN+rVV10", "program": "dft", "energy_above_hull_meV_per_atom": 92, "magnetic_order": "none"}, "notes_on_the_results": {"notes": ["At Bi2, a coarser mesh of k-points changes the gradient by 16%.", "By Löwdin's projections, Bi1's p orbital along the axis of Vzz holds 1.37 electrons, and the two across it 1.08 each on average; Bi2's p orbital along the axis of Vzz holds 1.30 electrons, and the two across it 1.31 each on average. These counts move charge from anions to cations, so they compare only between sites with like neighbours, and to about 0.03 electron. In our tests such counts followed large changes of a gradient, but not always those of about 10%.", "At Cu1 the asymmetry comes out as 0.00, and 63Cu's coupling and highest NQR line as 0.113 and 0.056 MHz. Only Vzz is given as a value, and it shows only that the gradient is near zero, since in a metal so small a one may be mostly the k-mesh's noise.", "The remaining notes are on the crystal's structure and ground state.", "Learned potentials relaxed some other structures of this formula and put them higher, and DFT didn't calculate them, so one may still be lower."]}, "run_times": {"this_property": ["r²SCAN+rVV10 single point with electric field gradients, 2 runs (10 atoms, 800 eV cutoff): 37 s (726 k-points) and 64 s (1,568 k-points) on 16 vCPUs (AMD EPYC).", "r²SCAN+rVV10 single point (10 atoms, 384 k-points): 40 s on 4 vCPUs (AMD EPYC).", "Together these used 30 vCPU-minutes."]}}